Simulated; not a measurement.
{"formula": "Mn2O3", "space_group": "P-1", "property": "electric field gradients and quadrupole couplings", "method": {"name": "r²SCAN+U (U = 1.7 eV on Mn)", "program": "dft", "known_error": "In our tests on 74 crystals, none a known magnet or with a U, 83 quadrupole couplings lay typically 10% from the measured ones, but small ones can be far off, and in four salts with nearly degenerate d orbitals Fe's Mössbauer splittings were mostly 1.6 to 3 times too large."}, "notes": ["The gradients are for atoms at rest. Vzz is the tensor's principal value of largest size. A coupling is the size of eQVzz/h, for the isotope's tabulated quadrupole moment Q (Stone, IAEA, INDC(NDS)-0833, 2021). A site's number counts its element's sites in the structure's order.", "The gradients are those of the magnetic state, whose order, uneven filling of the orbitals or slight distortion can give a site a gradient or an asymmetry that the structure's symmetry forbids. Where it makes a site's atoms differ, the largest is given. An NQR line leaves out the hyperfine field of that order, which would split it.", "The remaining notes are on the crystal's structure and ground state.", "In our tests on oxides, the gap in r²SCAN with a U missed measured ones by 0.5 eV on average, and was about as often too wide as too narrow.", "r²SCAN+U can choose the wrong magnetic order, or give one to a crystal that really has none."], "caution": "Some of these results are doubtful; see the notes after them.", "structure": {"cell": {"a": 5.111, "b": 5.231, "c": 5.085, "alpha": 108.73, "beta": 83.49, "gamma": 117.84}, "sites": [["Mn", "1a", 0, 0, 0], ["Mn", "1g", 0, 0.5, 0.5], ["Mn", "2i", 0.3426, 0.1724, 0.5222], ["O", "2i", 0.0405, 0.2228, 0.7489], ["O", "2i", 0.2746, 0.3703, 0.2866], ["O", "2i", 0.3308, 0.8822, 0.6885]], "relaxed_in": "r²SCAN+U (U = 1.7 eV on Mn)", "starting_structure": "a calculated one from the Alexandria database"}, "values": {"sites": {"Mn1": {"Vzz_1e21_V_per_m2": 3.77, "asymmetry": 0.96, "Vzz_axis": "at 88° to its shortest bond (to O)", "isotope": "55Mn", "quadrupole_coupling_size_MHz": 30.1, "highest_NQR_line_MHz": 8.02}, "Mn2": {"Vzz_1e21_V_per_m2": 1.63, "asymmetry": 0.63, "Vzz_axis": "at 80° to its shortest bond (to O)", "isotope": "55Mn", "quadrupole_coupling_size_MHz": 13.0, "highest_NQR_line_MHz": 3.66}, "Mn3": {"Vzz_1e21_V_per_m2": 1.53, "asymmetry": 0.41, "Vzz_axis": "at 29° to its shortest bond (to O)", "isotope": "55Mn", "quadrupole_coupling_size_MHz": 12.2, "highest_NQR_line_MHz": 3.54}, "O1": {"Vzz_1e21_V_per_m2": -5.55, "asymmetry": 0.51, "isotope": "17O", "quadrupole_coupling_size_MHz": 3.43, "highest_NQR_line_MHz": 0.984}, "O2": {"Vzz_1e21_V_per_m2": -3.35, "asymmetry": 0.53, "isotope": "17O", "quadrupole_coupling_size_MHz": 2.07, "highest_NQR_line_MHz": 0.592}, "O3": {"Vzz_1e21_V_per_m2": -3.23, "asymmetry": 0.31, "isotope": "17O", "quadrupole_coupling_size_MHz": 2.0, "highest_NQR_line_MHz": 0.588}}}, "ground_state": {"method": "r²SCAN+U", "program": "dft", "energy_above_hull_meV_per_atom": 63, "magnetic_order": "antiferromagnetic", "kind_of_order_is_decided_in_this_method": false}, "notes_on_the_results": {"notes": ["By Löwdin's projections, Mn1's d orbitals hold 5.04 electrons, and dxy + dx²−y² − (dxz + dyz)/2 − dz² is −0.27, with z along the axis of Vzz; Mn2's d orbitals hold 5.04 electrons, and dxy + dx²−y² − (dxz + dyz)/2 − dz² is −0.32, with z along the axis of Vzz; Mn3's d orbitals hold 5.06 electrons, and dxy + dx²−y² − (dxz + dyz)/2 − dz² is +0.18, with z along the axis of Vzz. These counts move charge from anions to cations, so they compare only between sites with like neighbours, and to about 0.03 electron. A positive imbalance makes Vzz more positive, but uneven p orbitals, which aren't counted, often outweigh it.", "Where the asymmetry is near 1, Vzz's sign and axis say little.", "The remaining notes are on the crystal's structure and ground state.", "The crystal's relaxation moved far from the starting structure.", "The crystal lies 63 meV per atom above another structure of this formula, a measured one (COD 9007520) in space group Pbca.", "The electrons with a U may settle in several states, and this is the lowest that a search found in this cell."]}, "run_times": {"this_property": ["r²SCAN+U single point with electric field gradients (20 atoms, 168 k-points, spin-polarised): 85 s on 16 vCPUs (Intel Xeon).", "r²SCAN+U single point (20 atoms, 168 k-points, spin-polarised): 67 s on 16 vCPUs (Intel Xeon).", "Together these used 41 vCPU-minutes."]}}